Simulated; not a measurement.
{"formula": "KZrF5·H2O", "space_group": "P2_1/c", "property": "relaxed structure and formation energy", "method": {"name": "r²SCAN", "program": "dft", "known_error": "On oxides and halides in our tests, it missed measured formation enthalpies by 0.07 eV per atom and volumes by 1% on average. Its competing phases and elements may have used any of our builds. Put on one zero, their energies agreed within 0.13 meV per atom in nine of ten, but about one magnetic run in fifty ended in another state."}, "notes": ["A learned potential took the relaxation's first steps, and DFT finished it. No distortion of lower symmetry was looked for, except any that an order of spins or orbitals brings, so the crystal may be unstable against one.", "The hull is built from a list of measured and predicted phases of these elements, in the same method. Most of those were relaxed by a learned potential and then loosely by DFT, which in a few left the potential's cell as it was.", "In our tests the cohesive energies of 22 transition metals missed by 0.4 eV per atom on average, and a compound carries its elements' errors in proportion.", "The formation energy leaves out zero-point energy, which matters with so much hydrogen.", "A label such as K1 counts that element's sites, in the structure's order.", "Our list of phases has no other structure of this formula, so none was compared.", "The gap of a halide in r²SCAN is typically 25 to 35% too narrow, by our tests."], "values": {"formation_energy_eV_per_atom": -3.003, "energy_above_hull_meV_per_atom": 1, "cohesive_energy_eV_per_atom": 4.85, "band_gap_eV": 6.79, "gap_is_direct": false, "least_direct_gap_eV": 6.81, "density_g_per_cm3": 3.23, "volume_Å3_per_atom": 12.5, "magnetic_order": "none", "dimensions_of_bonding": 3, "is_polar": false, "nearest_neighbours_Å": {"O–H": 0.97, "H–F": 1.61, "Zr–F": 2.0, "K–F": 2.6}, "neighbours": {"K1": "10 F at 2.63 to 3.25 Å [1 more F at 3.57 Å]", "K2": "7 F at 2.60 to 2.82 Å and 1 O at 2.86 Å [1 more O at 3.39 Å]", "Zr1 and Zr2": "7 F at 2.00 to 2.31 Å and 1 O at 2.30 to 2.31 Å", "O1": "2 H at 0.97 and 0.98 Å (108° apart) and 1 Zr at 2.30 Å", "O2": "2 H at 0.97 and 0.98 Å (108° apart), 1 Zr at 2.31 Å and 1 K at 2.86 Å", "H1 and H4": "1 O at 0.98 Å, facing 1 F at 1.61 to 1.67 Å (O–H···F 168 to 174°)", "H2": "1 O at 0.97 Å, facing 1 F at 1.94 Å (O–H···F 150°)", "H3": "1 O at 0.97 Å, facing 1 F at 2.06 Å (O–H···F 137°)", "F1": "1 H at 1.67 Å (bonded to another atom), 1 Zr at 2.03 Å and 2 K at 2.60 and 2.85 Å", "F2, F3 and F8": "1 Zr at 2.00 to 2.02 Å and 2 K at 2.68 to 2.95 Å", "F4 and F7": "2 Zr at 2.09 to 2.31 Å (100° apart) and 1 K at 2.70 to 2.86 Å", "F5": "2 Zr at 2.13 and 2.14 Å (168° apart) and 1 K at 2.97 Å", "F6": "2 Zr at 2.17 and 2.21 Å (101° apart) and 2 K at 2.78 and 2.85 Å", "F9": "1 H at 1.94 Å (bonded to another atom), 1 Zr at 2.04 Å and 2 K at 2.63 and 2.66 Å", "F10": "1 H at 1.61 Å (bonded to another atom), 1 Zr at 2.02 Å and 2 K at 2.63 and 3.25 Å"}, "shortest_distances_of_other_pairs_Å": {"Zr–Zr": 3.38, "K–Zr": 3.69}, "lowest_mixture_of_other_formulas": [{"formula": "KZrF5", "space_group": "P-1", "share_of_atoms": 0.7, "formation_energy_eV_per_atom": -3.844, "structure_is_from": "the Materials Project"}, {"formula": "H2O", "space_group": "Cmc2_1", "share_of_atoms": 0.3, "formation_energy_eV_per_atom": -1.045, "structure_is_from": "the Materials Project"}], "energy_above_that_mixture_meV_per_atom": 1}, "structure": {"cell": {"a": 7.615, "b": 12.06, "c": 11.027, "beta": 99.06}, "sites": [["K", "4e", 0.2046, 0.0237, 0.38], ["K", "4e", 0.2967, 0.0387, 0.8549], ["Zr", "4e", 0.0301, 0.243, 0.6094], ["Zr", "4e", 0.4769, 0.2344, 0.6234], ["O", "4e", 0.1198, 0.6418, 0.5383], ["O", "4e", 0.3721, 0.6557, 0.2232], ["H", "4e", 0.0868, 0.6446, 0.6207], ["H", "4e", 0.2487, 0.6446, 0.5463], ["H", "4e", 0.2433, 0.6601, 0.2054], ["H", "4e", 0.4172, 0.6502, 0.1446], ["F", "4e", 0.0111, 0.1422, 0.7544], ["F", "4e", 0.0315, 0.6241, 0.2936], ["F", "4e", 0.0526, 0.6306, 0.0219], ["F", "4e", 0.2191, 0.2025, 0.004], ["F", "4e", 0.2472, 0.721, 0.8857], ["F", "4e", 0.2509, 0.1232, 0.6172], ["F", "4e", 0.29, 0.2027, 0.2287], ["F", "4e", 0.4367, 0.6163, 0.7537], ["F", "4e", 0.4633, 0.6302, 0.4731], ["F", "4e", 0.4887, 0.1366, 0.4759]], "relaxed_in": "r²SCAN", "before_relaxation": {"source": "a calculated one from the Materials Project", "space_group": "P2_1/c", "cell": {"a": 7.739, "b": 12.364, "c": 11.214, "beta": 98.77}, "sites": [["K", "4e", 0.2014, 0.0241, 0.3797], ["K", "4e", 0.2975, 0.0386, 0.8529], ["Zr", "4e", 0.0289, 0.245, 0.6078], ["Zr", "4e", 0.4757, 0.2368, 0.6222], ["O", "4e", 0.1172, 0.6428, 0.5411], ["O", "4e", 0.3789, 0.6547, 0.2228], ["H", "4e", 0.0826, 0.6462, 0.6229], ["H", "4e", 0.2453, 0.644, 0.5491], ["H", "4e", 0.2518, 0.6618, 0.201], ["H", "4e", 0.4289, 0.6506, 0.1457], ["F", "4e", 0.0102, 0.1452, 0.7532], ["F", "4e", 0.0296, 0.6219, 0.2974], ["F", "4e", 0.0542, 0.6323, 0.0215], ["F", "4e", 0.2182, 0.2008, 0.0034], ["F", "4e", 0.2482, 0.7245, 0.8858], ["F", "4e", 0.2494, 0.1268, 0.6157], ["F", "4e", 0.2887, 0.2012, 0.2264], ["F", "4e", 0.439, 0.619, 0.7565], ["F", "4e", 0.464, 0.629, 0.4733], ["F", "4e", 0.4863, 0.1395, 0.4745]]}}, "measured": ["Measured at an unlisted temperature: a = 7.628 Å, b = 12.081 Å, c = 11.100 Å and β = 99.62° (Neumann and Saalfeld, Zeitschrift für Kristallographie 175, 177, 1986; COD 8104377). The relaxed volume is 0.8% smaller. In the measured cell, the relaxed fractional coordinates put every atom but H within 0.10 Å of its measured place, and every H within 0.36 Å. A measured place of H is often rough, above all where it was found with X-rays, which hardly see H and put it too near the atom that it is bonded to."], "notes_on_the_results": {"notes": ["Through its 1 O and 7 F, each Zr shares a face with 1 Zr, and a corner with 1 Zr. That count leaves out K.", "The formation energy is relative to bcc K, ω-Zr (lower in r²SCAN than its usual form), O₂ molecules, H₂ molecules and F₂ molecules.", "The relaxed crystal is itself among the listed phases, one from the Materials Project, and the Materials Project or the COD lists a sample in its space group.", "No moments survive from a start with parallel spins.", "The band gap is indirect, from the zone-boundary point k = (0.5, 0, 0) to Γ. The least direct gap lies at a point near k = (0.12, 0.06, 0.17). Here k is in the reciprocal axes of the conventional cell."]}, "run_times": {"relaxation_and_ground_state": ["The learned potential PET-MAD, first guess at the structure, which DFT may not use (80 atoms): 35 s on 4 vCPUs (AMD EPYC).", "r²SCAN single point, 2 runs (80 atoms): 25 s (12 k-points, spin-polarised) and 35 s (45 k-points) on 16 vCPUs (Intel Xeon).", "r²SCAN relaxation (80 atoms, 12 k-points, 5 steps): 34 s on 16 vCPUs (Intel Xeon).", "r²SCAN single point with band energies, 3 runs (80 atoms, 12 k-points): from 19 s (bands at 10 k-points) to 54 s (bands at 53 k-points) on 16 vCPUs (Intel Xeon), summing to 2.0 min.", "Together these used 60 vCPU-minutes."]}}